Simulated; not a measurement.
{"formula": "AgZnF5", "space_group": "P-1", "property": "elastic stiffness", "method": {"name": "r²SCAN, from the stresses under strains of about 1% with the atoms relaxed, at 0 K", "program": "dft", "known_error": "In our tests of r²SCAN on semiconductors and insulators without moments, the bulk modulus was typically 6% from the measured one (167 crystals), and the shear modulus 4%, mostly too high (57). The strained cells have tetrahedra with Blöchl's correction."}, "notes": ["The constants are the independent ones, in Voigt's notation, with x along a and y in the plane of a and b.", "The first three moduli are a polycrystal's, as Hill's means of Reuss's and Voigt's bounds, and they give the sound speeds and the Debye temperature. The hydrostatic bulk modulus is a single crystal's, in the limit of zero pressure. The minimum conductivity is Cahill's estimate of what vibrations alone would carry in the same solid fully disordered, at high temperature, and isn't the crystal's.", "An elastically stable crystal can still have unstable vibrations."], "caution": "Some of these results are doubtful; see the notes after them.", "values": {"bulk_modulus_GPa": 24.8, "shear_modulus_GPa": 19.2, "young_modulus_GPa": 45.9, "poisson_ratio": 0.19, "elastically_stable": true, "elastic_constants_GPa": {"C11": 31.2, "C12": 18.2, "C13": 13.4, "C22": 83.8, "C23": 30.8, "C33": 51.9, "C44": 23.4, "C55": 25.9, "C66": 37.9, "C14": -14.1, "C15": 1.7, "C16": 7.3, "C24": -8.9, "C25": -14.9, "C26": 18.5, "C34": -5.1, "C35": -1.0, "C36": 3.1, "C45": -7.9, "C46": 4.3, "C56": -18.7}, "density_g_per_cm3": 4.69, "hydrostatic_bulk_modulus_GPa": 17.2, "bulk_modulus_bounds_GPa": [17.2, 32.4], "shear_modulus_bounds_GPa": [14.1, 24.4], "universal_anisotropy_index": 4.5, "bulk_over_shear_modulus": 1.29, "young_moduli_along_x_y_z_GPa": [17.9, 50.4, 37.8], "linear_compressibilities_along_x_y_z_per_TPa": [43.6, 6.42, 8.45], "longitudinal_sound_speed_km_per_s": 3.28, "transverse_sound_speed_km_per_s": 2.03, "mean_sound_speed_km_per_s": 2.23, "debye_temperature_K": 279, "minimum_lattice_thermal_conductivity_W_per_m_K": 0.72}, "structure": {"cell": {"a": 4.938, "b": 5.508, "c": 7.751, "alpha": 106.12, "beta": 96.92, "gamma": 106.18}, "sites": [["Ag", "1a", 0, 0, 0], ["Ag", "1g", 0, 0.5, 0.5], ["Zn", "2i", 0.4619, 0.2866, 0.7805], ["F", "2i", 0.1411, 0.9766, 0.7017], ["F", "2i", 0.2227, 0.5086, 0.7252], ["F", "2i", 0.307, 0.9038, 0.1156], ["F", "2i", 0.2788, 0.3635, 0.0364], ["F", "2i", 0.3525, 0.6646, 0.4246]], "relaxed_in": "r²SCAN", "starting_structure": "a calculated one from the Materials Project"}, "ground_state": {"method": "r²SCAN", "program": "dft", "energy_above_hull_meV_per_atom": 67, "magnetic_order": "none"}, "notes_on_the_results": {"notes": ["The crystal is so anisotropic that its polycrystal's moduli are only a rough guide.", "The remaining notes are on the crystal's structure and ground state.", "The crystal's relaxation moved far from the starting structure.", "In r²SCAN, a gap as narrow as this crystal's is often half the real one, or less."]}, "run_times": {"this_property": ["r²SCAN relaxation in a fixed cell for the elastic constants, 13 runs (14 atoms, 1,056 k-points): from 34 s to 66 s (both of those: 6 steps) on 16 vCPUs (AMD EPYC), summing to 12 min.", "r²SCAN single point for the elastic constants (14 atoms, 1,056 k-points): 39 s on 16 vCPUs (Intel Xeon).", "Together these used 3.3 vCPU-hours."]}}